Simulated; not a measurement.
{"formula": "BaAg2AlTe4", "space_group": "I-42m", "property": "orbital make-up of the electronic states", "method": {"name": "r²SCAN+rVV10, with Löwdin's projections of the states", "program": "our DFT code", "known_error": "In our tests on 61 crystals, our DFT code and VASP agreed within 0.05 eV on a centre and 1 point on a share nine times in ten, but another choice of orbitals often changes a share by 10 to 60% of itself, and typically moves a centre by 0.1 eV, or by 0.3 for an early metal's d and 0.7 for a metal's p."}, "notes": ["Our DFT code projects the states on free atoms' orbitals, made orthogonal by Löwdin's method, and our own script averages over energy, so counts and shares are approximate.", "A shell's centre is the mean energy of the middle 80% of its filled states, over all its element's atoms, and its marks are the means around their 10% and 90% points. Its count includes its share of the bonds, so a formally empty shell has one too.", "Energies are from the Fermi level, and states are counted down to −12 eV, or −17 for Ba 5p, Al 3p, Te 5s and Te 5p. A shell may have gaps between its marks, so its centre is a mean and needn't be a level. Weight in a distant band can pull a mark far out, and the centre too.", "Densities of states are of both spins, and are converged to about 5%, except beside narrow peaks and in dips. Those at the Fermi level are averaged over about 0.1 eV, so beside a steep edge they take in its tail.", "The rest of the states lies in shells that aren't named, such as most elements' outer s, or in no orbital, as between the atoms. Most metals' empty p shells aren't projected on, so their neighbours' counts and shares take in part of that weight.", "The empty d shell of Ba is projected on for the shares, and not for the counts.", "The d shell of Ba is wide enough to take in part of the neighbours' states, so its weight at the Fermi level can be too high.", "These states are calculated without spin–orbit coupling, which would split Ba 5p and Te 5p."], "values": {"filled_shells": {"Ag 4d": {"electrons_per_atom": 9.9, "centre_eV": -4.11, "lower_mark_eV": -4.8, "upper_mark_eV": -2.9}, "Ba 5p": {"electrons_per_atom": 6.0, "centre_eV": -13.17, "lower_mark_eV": -13.3, "upper_mark_eV": -12.5}, "Al 3p": {"electrons_per_atom": 1.9, "centre_eV": null, "lower_mark_eV": null, "upper_mark_eV": -1.6}, "Te 5s": {"electrons_per_atom": 1.8, "centre_eV": -10.87, "lower_mark_eV": -11.6, "upper_mark_eV": -7.8}, "Te 5p": {"electrons_per_atom": 4.7, "centre_eV": -2.27, "lower_mark_eV": -4.8, "upper_mark_eV": -0.6}}, "states_at_the_fermi_level_per_eV_per_atom": 0.4, "mean_states_per_eV_per_atom_in_ranges_from_the_fermi_level": {"−1.5 to 0 eV": 0.63, "−0.3 to 0 eV": 0.38, "0 to 0.3 eV": 0.31, "0 to 1.5 eV": 0.084}, "shares_at_the_fermi_level_percent": {"Te 5p": 74, "Ag 4d": 15, "Ba 5d": 3, "Al 3p": 2, "Te 5s": 2, "the rest": 5}, "states_at_the_fermi_level_per_eV_per_atom_of_its_element": {"Ag 4d": 0.24, "Ba 5d": 0.095, "Al 3p": 0.067, "Te 5s": 0.013, "Te 5p": 0.59}}, "structure": {"cell": {"a": 7.619, "c": 8.601}, "sites": [["Ag", "4d", 0, 0.5, 0.25], ["Ba", "2a", 0, 0, 0], ["Al", "2b", 0, 0, 0.5], ["Te", "8i", 0.2015, 0.2015, 0.3317]], "relaxed_in": "r²SCAN+rVV10", "starting_structure": "a calculated one from the Alexandria database"}, "ground_state": {"method": "r²SCAN+rVV10", "program": "our DFT code", "energy_above_hull_meV_per_atom": 52, "magnetic_order": "none"}, "notes_on_the_results": {"notes": ["Part of Al 3p lies far down, among the s bands, which pull its lower mark down to −10.9 eV, and can pull its centre too, which comes out at −5.16 eV, so neither is given as a value.", "Within 1.5 eV of the Fermi level the density of states, per eV and atom and averaged over about 0.1 eV, is highest (0.92) at −1.25 eV. It stays above half of that from −2.83 to −0.33 eV, which reaches beyond those 1.5 eV. Unaveraged, it is under 0.002, as in a gap or a very light band, from about +0.98 to +1.53 eV."]}, "run_times": {"this_property": ["Our DFT code, r²SCAN+rVV10 single point with density of states, 2 runs (8 atoms, 7×7×7 k-mesh, 12×12×12 k-mesh for the density of states): 25 to 46 s each on 16 vCPUs (AMD EPYC).", "Of these, the runs added for the analysis of the shells (methods run: r²SCAN+rVV10) used 6.7 vCPU-minutes.", "Of these, the runs added for the analysis of the Fermi level (methods run: r²SCAN+rVV10) used 12 vCPU-minutes.", "A calculation may also rest on runs that weren't added for it."]}}